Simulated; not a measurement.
{"material": "an amorphous solid of 24.7% Li₂O, 75.3% B₂O₃ by moles", "nominal_atomic_percent": {"B": 33.42, "Li": 10.96, "O": 55.61}, "how_its_cells_were_made": "The learned potential PET-MAD-S 1.6 cooled 6 melts of about 99 atoms (starting temperature 2300 to 3000 K) at 65 to 82 K/ps, with its pressure corrected to DFT's, to 45% of their starting temperature, and then to 300 K in a few ps. VASP, in r²SCAN+rVV10 without spin, then relaxed each glass's atoms and volume at 0 K. Springs kept the hot anions from pairing. So fast a quench leaves more disorder than a real glass has, and the composition may really crystallise or unmix.", "caution": "Some of these results are doubtful; see the notes after them.", "cells": 6, "density": {"method": "The volume that VASP's r²SCAN+rVV10 gave after the learned potential's quench.", "known_error": "It was 4% from the measured density (root mean square) in 45 oxide glasses and dense films.", "g_per_cm3": 2.14}, "thermal_conductivity": {"method": "Calculated by the harmonic theory of Allen and Feldman, in r²SCAN+rVV10 without spin, by our plane-wave PAW DFT code. That relaxed each cell's atoms again at its volume, to 0.003 eV/Å, and found its force constants by perturbation theory, at 500 eV and Γ. They were interpolated to 4×4×4 wavevectors, with the long-ranged forces of the Born charges. A mode's diffusivity sums its couplings to the others by the heat flux, and we gave that sum's delta function a Gaussian's standard deviation of 1.9 to 2 meV, which is four spacings of the lower half of the modes. The modes have Bose–Einstein statistics, and the structure is frozen at every temperature. Anharmonicity, the long free paths of sound waves, any electrons' heat and a film's interfaces are left out.", "known_error": "It usually reads low, and it failed its check on films. For about 55 bulk oxide glasses at room temperature, it gave a median 0.8 of the measured value, and 0.65 to 1.1 for eight in ten. About a quarter of those were measured as diffusivities, which we multiplied by our own heat capacities. For 19 oxide and nitride films the median was 0.8 too, but that range was 0.5 to 1.6, and it predicted the changes between one laboratory's films no better than assuming none. In–Zn and In–Ga–Zn oxides read 0.45 to 0.75, and no oxide of Hf or Zr could be checked. Other temperatures are nearly unchecked, and the cold values can be much lower still, as Si₃N₄'s was at 100 K.", "numerical_tests": "In tests on three to fourteen oxide cells each, other k-points, a higher cutoff or HSE06 moved the value at 300 K by under 2%. Twice the atoms moved Al₂O₃'s by 2%, and SiO₂'s by −1 ± 8%. VASP's force constants, with our own sum, agreed within 3% in two cells.", "at_300_k_w_per_m_k": 0.823, "its_standard_error_over_the_cells": 0.01, "by_cell_at_300_k_w_per_m_k": {"1": 0.818, "2": 0.797, "3": 0.81, "4": 0.878, "5": 0.849, "6": 0.783}, "thermal_diffusivity_at_300_k_mm2_per_s": 0.383, "by_temperature_w_per_m_k": {"100 K": 0.365, "150 K": 0.513, "200 K": 0.635, "250 K": 0.737, "300 K": 0.823, "400 K": 0.955, "500 K": 1.05, "600 K": 1.12}}, "minimum_thermal_conductivity": {"method": "Cahill and Pohl's formula, for comparison, with the speeds of sound from Voigt's averages of VASP's r²SCAN+rVV10 elastic constants. For those a learned potential proposed how the ions follow a strain.", "known_error": "For about 75 oxides and nitrides, the value at 300 K was a median 1.0 times the measured one, and 0.7 to 1.6 for eight in ten. Such cells' Young's moduli average about a fifth under the measured ones, so the speeds are probably a tenth low.", "longitudinal_and_transverse_speeds_km_per_s": [5.81, 3.24], "at_300_k_w_per_m_k": 1.2, "at_high_temperature_w_per_m_k": 1.4}, "thermodynamics": {"method": "Our harmonic sums over the same r²SCAN+rVV10 modes of our DFT code, at constant volume.", "known_error": "They weren't checked against measurements. They leave out anharmonicity, expansion, the glass transition and the configurational entropy.", "heat_capacity_j_per_g_k": {"100 K": 0.341, "150 K": 0.535, "200 K": 0.711, "250 K": 0.866, "300 K": 1.0, "400 K": 1.21, "500 K": 1.37, "600 K": 1.48}, "vibrational_entropy_at_300_k_j_per_k_and_mole_of_atoms": 12.3, "zero_point_energy_mev_per_atom": 122.0}, "vibrations": {"method": "Our sums over the same harmonic r²SCAN+rVV10 modes and Allen–Feldman diffusivities of our DFT code, with the cells pooled. A participation ratio is 1 where all atoms share a mode's energy equally.", "known_error": "They weren't checked against measurements. In four cells of various glasses, VASP's wavenumbers agreed within about 5 cm⁻¹ (root mean square). So small a cell describes the lowest band poorly, and overstates a localised mode's participation ratio.", "columns": ["per cent of the modes", "their mean diffusivity in mm²/s", "per cent of the conductivity at 300 K", "their mean participation ratio at Γ", "per cent of the infrared intensity at Γ, by the Born charges of every cell"], "by_wavenumber_per_cm": {"0 to 100": [5.1, 0.732, 18.1, 0.33, 0.2], "100 to 200": [10.7, 0.466, 23.3, 0.35, 0.7], "200 to 300": [9.6, 0.361, 15.1, 0.28, 1.7], "300 to 400": [9.4, 0.33, 12.1, 0.3, 2.3], "400 to 500": [8.4, 0.327, 9.2, 0.33, 2.6], "500 to 600": [8.4, 0.315, 7.4, 0.4, 2.7], "600 to 700": [9.5, 0.266, 5.8, 0.33, 4.4], "700 to 800": [7.0, 0.222, 2.9, 0.29, 5.0], "800 to 900": [4.4, 0.311, 2.0, 0.28, 6.3], "900 to 1000": [4.2, 0.331, 1.5, 0.23, 8.3], "1000 to 1100": [4.0, 0.268, 0.9, 0.21, 11.4], "1100 to 1200": [3.2, 0.186, 0.4, 0.16, 9.0], "1200 to 1300": [3.6, 0.197, 0.3, 0.16, 13.9], "1300 to 1400": [5.6, 0.257, 0.5, 0.18, 17.2], "1400 to 1500": [4.7, 0.351, 0.4, 0.18, 10.8], "1500 to 1600": [2.0, 0.288, 0.1, 0.13, 3.0], "1600 to 1700": [0.1, 0.104, 0.0, 0.03, 0.1], "2000 to 2100": [0.1, 0.016, 0.0, 0.02, 0.4]}}, "dielectric_response": {"method": "Perturbation theory in r²SCAN+rVV10 by our DFT code, on a shifted 2×2×2 mesh, with the ions' part from the harmonic modes at Γ. One soft mode can dominate that part in a cell, so these are medians over every cell.", "known_error": "These weren't themselves checked against measurements. In 356 oxide cells both constants were a median 2% above those of a method in VASP, whose static constant erred by about 25% against measured oxides. That one was 1.6 to 1.8 times too high for five of nine films with much La or Zr, and only 0.4 to 0.6 of the four highest measured constants, those of Nb₂O₅, SrTa₂O₆, LaLuO₃ and a bismuth borate.", "electronic_dielectric_constant": 2.37, "static_dielectric_constant": 5.53, "mean_born_charges_e": {"B": 2.24, "Li": 1.08, "O": -1.56}}, "notes_on_the_results": {"caution": ["In these cells, as last relaxed in r²SCAN+rVV10 by our DFT code, boron has only two neighbours within 2 Å at 2 of 199 sites. The learned potential's fast quench often leaves such atoms, which a real glass needn't have. In r²SCAN+rVV10, cells with them typically have a harmonic mode at 1,800 to 2,100 cm⁻¹, which cells without them lack."]}, "run_times": ["r²SCAN+rVV10 relaxation, perturbation theory with a field and Allen–Feldman sums in our DFT code, 6 runs (99 to 100 atoms): 285 to 371 s each on 16 vCPUs (AMD EPYC)."]}